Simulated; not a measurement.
{"fragment": "BF2", "formula": "BF2", "face": "Ir(211)", "about": "Part of a network of reactions for the thermal atomic layer deposition of Ir on itself. The slab was cut from the crystal at rev-vdW-DF2's lattice (a = 3.859 Å), and is 8.5 Å thick, with its lowest 50% of atoms held. It has (111) terraces three atoms wide, between (100) steps. In rev-vdW-DF2's tests of this slab with Cl, CO and an adatom, a finer k-mesh than the energies' moved an energy of adsorption by up to 0.008 eV (0.4%), a wider cell (where the site was the same) by 0.009 eV (0.5%), and more held layers by 0.02 eV (1.2%), where the percentages are of those energies' mean size.", "method": "Plane-wave PAW DFT. rev-vdW-DF2 made the structures and vibrations, from starts that learned potentials proposed, and r²SCAN+rVV10, optB88-vdW and RPBE are single points on those structures. optB88-vdW is close kin to rev-vdW-DF2, so their agreement shows little, and RPBE has no dispersion, so it binds large fragments too weakly. A star marks what is adsorbed. Each fragment is alone in its cell on a clean face, where a film that grows is crowded and rough. Energies are electronic, with no zero-point energy unless they say so. The slab is Ir72, with its lowest 36 atoms held, in a cell of 1.09 nm² by 25 Å, with a dipole correction. Its k-mesh is 2×2 shifted for structures and 3×3 shifted for energies, which are extrapolated from a Gaussian smearing of 0.2 eV. Each energy had a search for lower electronic states. rev-vdW-DF2's also tested for a magnet, and the other methods have spin only where it found one. Free molecules and solids were relaxed in rev-vdW-DF2 too, in cells and meshes of their own, and each method has one cutoff for them and the slab. Atoms count as bonded within 1.22 times the sum of their covalent radii plus 0.1 Å, and hollows of different stacking aren't told apart. Wavenumbers are with the slab held still, so by the reduced mass the stretch of a bond to one of its atoms is too low, by up to about half where that atom is much the lighter.", "search": "The learned potential PET-MAD relaxed 112 starts, which were made by docking it at random sites. It then tried 64 changes to the lowest. Another learned potential relaxed 144 more starts. DFT relaxed 5 of the proposed structures.", "known_errors": ["Against 9 binding energies of H, O and small molecules on Ru, Rh and Ir, derived from measurements, the mean absolute error was 0.33 eV (29% of the mean size) in rev-vdW-DF2, 0.49 (43%) in r²SCAN+rVV10, 0.33 (29%) in optB88-vdW and 0.29 (25%) in RPBE. In rev-vdW-DF2, all of them were too strong. RPBE's error is mostly that of NH₃ and two alkanes, which it binds too weakly or not at all. In rev-vdW-DF2, 7 differences between them of over 0.2 eV (0.61 on average) were 25% off, and 100% had the right sign. So rev-vdW-DF2 missed our pass mark (0.2 eV and 25%, with differences under 50% off and 85% right in sign). Trends between faces are barely tested. No measured case had a halogen, a precursor or a large ligand, or was on Mo or a compound.", "A random 75 early fragments were searched again, about three times as hard and from another seed. In rev-vdW-DF2 that found a state over 0.1 eV lower (3% of a mean formation energy) in 6 of them, by at most 0.8 eV. The larger ones among them had had about 50 to 65 starts on PET-MAD, where later ones have 112."], "formation_energy_eV": {"reaction": "2 HF(g) + BH3(g) → BF2* + 2.5 H2(g)", "rev-vdW-DF2": -3.95, "r²SCAN+rVV10": -4.2, "optB88-vdW": -3.99, "RPBE": -3.34, "range": "0.86 eV, 22% of their mean size (0.25 eV without RPBE)", "signs": "agree"}, "in_rev-vdW-DF2": {"bonded": "B to 1 Ir", "bonds_to_the_slab_Å": {"B2–Ir(s)": [2.1]}, "own_bonds_Å": {"F1–B2": 1.34, "B2–F3": 1.34}, "bader_charge_e": 0.03, "bader_charges_e": {"F1": -0.83, "B2": 1.69, "F3": -0.84}, "work_function_eV": {"clean": 5.53, "with_it": 5.93}, "d_band_centre_of_the_bonded_atoms_when_clean_eV": -1.9, "largest_move_of_a_slab_atom_Å": 0.04, "wavenumbers_cm-1": "16 47 56 203 239 387 558 1086 1250", "poses_and_their_eV_above_it_on_the_structures_mesh": [["B to 1 Ir", 0.0], ["B to 1 Ir", 0.06]], "structure_Å": "F1 0.00 0.00 2.88; B2 0.42 0.70 1.81; F3 1.38 1.61 2.05; Ir(s) -0.66 0.54 0.03"}, "run_times": ["a search for a fragment's poses with the learned potential PET-MAD (75 atoms): 314 s on 16 vCPUs (AMD EPYC).", "relaxations with a learned potential, and not DFT (75 atoms): 19 s on one shared H100.", "rev-vdW-DF2 relaxation of a slab, 6 runs (72 to 75 atoms): 37 to 295 s each on 16 vCPUs (AMD EPYC, Intel Xeon).", "rev-vdW-DF2 single point on a slab, with a search for lower electronic states, 3 runs (72 to 75 atoms): 23 to 545 s each on 16 vCPUs (AMD EPYC).", "r²SCAN+rVV10 single point on a slab, with a search for lower electronic states, 2 runs (72 to 75 atoms): 120 to 156 s each on 16 vCPUs (AMD EPYC).", "optB88-vdW single point on a slab, with a search for lower electronic states, 2 runs (72 to 75 atoms): 48 to 97 s each on 16 vCPUs (AMD EPYC, Intel Xeon).", "RPBE single point on a slab, with a search for lower electronic states, 2 runs (72 to 75 atoms): 37 to 52 s each on 16 vCPUs (AMD EPYC).", "rev-vdW-DF2 force constants of an adsorbate by finite differences in the DFT code (75 atoms): 557 s on 16 vCPUs (AMD EPYC)."]}